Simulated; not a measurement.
{"formula": "La7Bi3N2", "space_group": "I4/mmm", "property": "orbital make-up of the electronic states", "method": {"name": "r²SCAN+rVV10, with Löwdin's projections of the states", "program": "our DFT code", "known_error": "In our tests on 61 crystals, our DFT code and VASP agreed within 0.05 eV on a centre and 1 point on a share nine times in ten, but another choice of orbitals often changes a share by 10 to 60% of itself, and typically moves a centre by 0.1 eV, or by 0.3 for an early metal's d and 0.7 for a metal's p."}, "notes": ["Our DFT code projects the states on free atoms' orbitals, made orthogonal by Löwdin's method, and our own script averages over energy, so counts and shares are approximate.", "A shell's centre is the mean energy of the middle 80% of its filled states, over all its element's atoms, and its marks are the means around their 10% and 90% points. Its count includes its share of the bonds, so a formally empty shell has one too.", "What a shell has below the lowest energy that is counted, as in the 2s bands of N, O and F, is left out, so its count can be short.", "Energies are from the Fermi level, and states are counted down to −12 eV, or −17 for Bi 6s. A shell may have gaps between its marks, so its centre is a mean and needn't be a level. Weight in a distant band can pull a mark far out, and the centre too.", "Densities of states are of both spins, and are converged to about 5%, except beside narrow peaks and in dips. Those at the Fermi level are averaged over about 0.1 eV, so beside a steep edge they take in its tail.", "The rest of the states lies in shells that aren't named, such as most elements' outer s, or in no orbital, as between the atoms. Most metals' empty p shells aren't projected on, so their neighbours' counts and shares take in part of that weight.", "The d shell of La is wide enough to take in part of the neighbours' states, so its weight in the filled states and at the Fermi level can be too high.", "The f shell of La is empty in the free atom, so its count is mixed in from other states, and its weight in the filled states and at the Fermi level depends much on the projection.", "These states are calculated without spin–orbit coupling, which would split Bi 6p."], "structure": {"cell": {"a": 5.045, "c": 26.928}, "sites": [["La", "2a", 0, 0, 0], ["La", "4e", 0, 0, 0.1911], ["La", "8g", 0, 0.5, 0.0898], ["Bi", "2b", 0, 0, 0.5], ["Bi", "4e", 0, 0, 0.3182], ["N", "4e", 0, 0, 0.1016]], "relaxed_in": "r²SCAN+rVV10", "starting_structure": "a calculated one from the Alexandria database"}, "values": {"filled_shells": {"La 5d": {"electrons_per_atom": 2.0, "centre_eV": -2.2, "lower_mark_eV": -5.1, "upper_mark_eV": -0.2}, "La 4f": {"electrons_per_atom": 0.2, "centre_eV": -2.0, "lower_mark_eV": -3.8, "upper_mark_eV": -0.1}, "Bi 6s": {"electrons_per_atom": 1.6, "centre_eV": -11.08, "lower_mark_eV": -11.3, "upper_mark_eV": -10.9}, "Bi 6p": {"electrons_per_atom": 3.6, "centre_eV": -2.68, "lower_mark_eV": -3.6, "upper_mark_eV": -2.0}, "N 2p": {"electrons_per_atom": 3.8, "centre_eV": -3.42, "lower_mark_eV": -4.3, "upper_mark_eV": -2.4}}, "states_at_the_fermi_level_per_eV_per_atom": 0.82, "mean_states_per_eV_per_atom_in_ranges_from_the_fermi_level": {"−1.5 to 0 eV": 0.33, "−0.3 to 0 eV": 0.66, "0 to 0.3 eV": 0.8, "0 to 1.5 eV": 1.2}, "shares_at_the_fermi_level_percent": {"La 5d": 79, "La 4f": 11, "Bi 6p": 4, "N 2p": 2, "the rest": 5}, "states_at_the_fermi_level_per_eV_per_atom_of_its_element": {"La 5d": 1.12, "La 4f": 0.15, "Bi 6s": 0.007, "Bi 6p": 0.13, "N 2p": 0.079}}, "ground_state": {"method": "r²SCAN+rVV10", "program": "our DFT code", "energy_above_hull_meV_per_atom": 39, "magnetic_order": "none"}, "notes_on_the_results": {"notes": ["Within 1.5 eV of the Fermi level the density of states, per eV and atom and averaged over about 0.1 eV, is highest (3.09) at the upper end of that range. Within 1.5 eV of the Fermi level it is lowest (0.005) at −1.30 eV."]}, "run_times": {"this_property": ["Our DFT code, r²SCAN+rVV10 single point with density of states (12 atoms, 7×7×7 k-mesh, 13×13×13 k-mesh for the density of states): 73 s on 16 vCPUs (Intel Xeon)."]}}